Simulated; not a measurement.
{"material": "amorphous Hf₀.₇La₀.₃O₁.₅₉N₀.₁₈ on 4H-SiC", "family": "amorphous insulators on GaN and silicon carbide", "design": {"channel": "4H-SiC", "host": "Hf", "guest": "La", "share": 0.3, "nitrogen": 0.1}, "what": "band alignment of amorphous Hf₀.₇La₀.₃O₁.₅₉N₀.₁₈ on 4H-SiC(0001)", "method": "The line-up is the mean of 10 stacks in r²SCAN, and the insulator's edges are the median of 6 vibrating cells in dielectric-dependent PBE0. All were quenched with the learned potential PET-MAD. The channel's edges are HSE06's, with spin–orbit coupling. The code is our DFT code, but for the channel's lattice and spin–orbit shift and the permittivity, which are VASP's. The interfaces are abrupt, with no interlayer. A stack has a gap if r²SCAN gives it over 0.3 eV at its one k-point. The others are averaged in, and the barriers are unsound if they are the majority. The optical permittivity is from r²SCAN in VASP.", "check_against_measurements": {"summary": "Barriers for holes were compared with 18 photoemission values from three groups, mostly of simple oxides on GaN. A change of insulator within one group's values was 0.63 eV off, against 1.03 eV for predicting no change, but among the metal oxides alone it was hardly better than predicting no change. Barriers for electrons failed the same check (1.6 eV off, no better than no change), and oxynitrides, the interface's own dipole and the other properties are unchecked.", "properties": {"barrier for holes": {"bar": "missed, with an error in a change of 0.63 eV, where 0.5 was allowed and predicting no change gives 1.03", "least_change_taken_as_resolved": "0.65 eV"}}, "failed": {"barrier for electrons": "an error in a change of 1.63 eV, against a bar of 0.50 and 1.60 for predicting no change"}}, "known_limit": "Against 12 measured cases on GaN and SiC, ten of this method's conduction edges were within about 0.8 eV, as often high as low. MgO's was about 3 eV too low, and that of an oxide of Al and Ti 1.5 eV too high. So a change in the barrier for electrons between insulators was no better than predicting none.", "caveats": ["By our own rule, a cell is partly crystallised if its cations' strongest Bragg peak is over half a perfect crystal's. Glassy ones have 0.15 to 0.4 of it, and some lie between.", "The hybrid's gaps of these glasses can miss those of real films by about 2 eV either way. Silica's is 9.9 eV against a measured 8.9 (Afanas'ev and Stesmans, 2000), and MgO's barriers on GaN are 2.3 eV for holes and 0.1 for electrons, against a measured 1.2 and 2.8 (Supardan and colleagues, 2019)."], "against_photoemission": "This very pair wasn't compared. In the check's HfO₂ on 4H-SiC, the insulator's conduction edge over the channel's valence edge is 0.23 eV above one group's measured value, and the barrier for holes is 0.57 eV above one group's measured value. Nitrogen moves the valence edge, and this design may miss by another amount.", "percent_of_stacks_with_a_gap": 100.0, "channel_gap_ev": 3.137, "values": {"electron_barrier_ev": 0.533, "hole_barrier_ev": 1.424, "insulator_gap_ev": 5.094, "density_g_cm3": 8.121, "optical_permittivity": 4.335}, "standard_errors_of_sampling": {"electron_barrier_ev": 0.17, "hole_barrier_ev": 0.142, "insulator_gap_ev": 0.141, "density_g_cm3": 0.094, "optical_permittivity": 0.063}, "partly_crystallised_but_counted_with_the_rest": {"stacks": "0 of 10", "cells_of_the_glass": "0 of 6"}, "definitions": "The barrier for holes is the channel's valence edge less the insulator's, and that for electrons is the insulator's conduction edge less the channel's. By our own rule, the glass's valence edge passes over one filled level for every 20 anions, which in oxides usually puts it 0.2 to 0.7 eV under the highest, and with nitrogen can put it further. Its conduction edge passes over up to as many empty levels that are spread over fewer than ten atoms.", "run_times": ["r²SCAN and HSE06 on the channel's crystal in our DFT code (8 atoms): 8 s on 16 vCPUs (Intel Xeon).", "melt, quench and vibrations of the glass with PET-MAD, 6 runs (94 atoms): 1,290 to 2,328 s each on 4 vCPUs (AMD EPYC, Intel Xeon).", "r²SCAN relaxation of the glass in our DFT code, 6 runs (94 atoms): 141 to 1,200 s each on 16 vCPUs (AMD EPYC, Intel Xeon).", "levels of the glass in our DFT code, once with HSE06 and twice with dielectric-dependent PBE0, 6 runs (94 atoms): 397 to 1,052 s each on 16 vCPUs (AMD EPYC, Intel Xeon).", "melt and quench of the insulator on the channel with PET-MAD, 10 runs (271 atoms): 1,220 to 4,034 s each on 16 vCPUs (AMD EPYC).", "r²SCAN relaxation of the stack in our DFT code, 10 runs (367 atoms): 271 to 783 s each on 16 vCPUs (AMD EPYC, Intel Xeon)."]}